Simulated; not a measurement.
{"formula": "YPSe3S", "space_group": "P-1", "property": "relaxed structure and formation energy", "method": {"name": "r²SCAN+rVV10", "program": "dft", "known_error": "On layered crystals in our tests, it missed measured formation enthalpies by 0.08 eV per atom and volumes by 1.9% on average. Its competing phases and elements may have used any of our builds. Put on one zero, their energies agreed within 0.13 meV per atom in nine of ten, but about one magnetic run in fifty ended in another state."}, "notes": ["A learned potential took the relaxation's first steps, and DFT finished it. No distortion of lower symmetry was looked for, except any that an order of spins or orbitals brings, so the crystal may be unstable against one.", "The hull is built from a list of measured and predicted phases of these elements, in the same method. Most of those were relaxed by a learned potential and then loosely by DFT, which in a few left the potential's cell as it was.", "In our tests the cohesive energies of 22 transition metals missed by 0.4 eV per atom on average, and a compound carries its elements' errors in proportion.", "A label such as Se1 counts that element's sites, in the structure's order.", "The formation energy is relative to hcp Y (ferromagnetic in r²SCAN+rVV10, unlike the real metal; the moments lower that metal by about 40 meV per Y atom), black P (measured enthalpies usually start from red P or else from white P, which lies higher), trigonal Se and orthorhombic S₈.", "Our list of phases has no other structure of this formula, so none was compared.", "The gap in r²SCAN+rVV10 is typically 20 to 30% too narrow, by our tests."], "structure": {"cell": {"a": 6.57, "b": 6.746, "c": 7.033, "alpha": 87.66, "beta": 87.79, "gamma": 84.62}, "sites": [["Y", "2i", 0.2059, 0.2075, 0.0619], ["P", "2i", 0.2987, 0.7579, 0.7956], ["Se", "2i", 0.104, 0.5129, 0.7518], ["Se", "2i", 0.3791, 0.7676, 0.1005], ["Se", "2i", 0.4315, 0.2573, 0.3902], ["S", "2i", 0.0945, 0.0055, 0.7461]], "relaxed_in": "r²SCAN+rVV10", "before_relaxation": {"source": "a calculated one from the Open Quantum Materials Database", "space_group": "P-1", "cell": {"a": 6.626, "b": 6.799, "c": 7.618, "alpha": 88.52, "beta": 87.56, "gamma": 83.85}, "sites": [["Y", "2i", 0.2033, 0.2083, 0.057], ["P", "2i", 0.3015, 0.7569, 0.8086], ["Se", "2i", 0.1106, 0.5093, 0.7672], ["Se", "2i", 0.3801, 0.771, 0.0921], ["Se", "2i", 0.4267, 0.2566, 0.3637], ["S", "2i", 0.0925, 0.0019, 0.7636]]}}, "values": {"formation_energy_eV_per_atom": -1.051, "energy_above_hull_meV_per_atom": 1, "cohesive_energy_eV_per_atom": 4.23, "band_gap_eV": 1.61, "gap_is_direct": false, "least_direct_gap_eV": 1.65, "density_g_per_cm3": 4.17, "volume_Å3_per_atom": 25.82, "magnetic_order": "none", "dimensions_of_bonding": 2, "is_polar": false, "nearest_neighbours_Å": {"P–S": 2.07, "P–Se": 2.16, "Y–S": 2.81}, "neighbours": {"Y": "2 S at 2.81 and 2.82 Å and 5 Se at 2.84 to 3.08 Å", "P": "1 S at 2.07 Å and 3 Se (1 at 2.16, 1 at 2.22 and 1 at 2.23 Å)", "Se1": "1 P at 2.22 Å and 2 Y at 2.95 and 2.99 Å", "Se2": "1 P at 2.23 Å and 2 Y at 2.93 and 3.08 Å", "Se3": "1 P at 2.16 Å and 1 Y at 2.84 Å", "S": "1 P at 2.07 Å and 2 Y at 2.81 and 2.82 Å"}, "shortest_distances_of_other_pairs_Å": {"Y–P": 3.42}, "lowest_mixture_of_other_formulas": [{"formula": "YPSe4", "space_group": "P2_1/c", "share_of_atoms": 0.75, "formation_energy_eV_per_atom": -0.992, "structure_is_by_analogy": true}, {"formula": "YPS4", "space_group": "I4_1/acd", "share_of_atoms": 0.25, "formation_energy_eV_per_atom": -1.235, "structure_is_from": "the Materials Project"}], "energy_above_that_mixture_meV_per_atom": 1}, "notes_on_the_results": {"notes": ["Through its 5 Se and 2 S, Y shares edges with 3 Y and 3 P, and a corner with 1 P. Through its 3 Se and 1 S, P shares edges with 3 Y, and a corner with 1 Y.", "The strongest bonds, judged by their lengths, form layers, and the shortest contact between those is Se–Se at 3.65 Å.", "No moments survive from a start with parallel spins.", "The band gap is indirect, from a point near k = (−0.46, 0.01, 0.21) to a point near k = (0.11, 0.03, 0.29). The least direct gap lies at a point near k = (0.13, 0.02, 0.36). Here k is in the reciprocal axes of the conventional cell."]}, "run_times": {"relaxation_and_ground_state": ["The learned potential PET-MAD, first guess at the structure, which DFT may not use (12 atoms): 15 s on 4 vCPUs (Intel Xeon).", "r²SCAN+rVV10 single point (12 atoms, 36 k-points, spin-polarised): 9 s on 16 vCPUs (AMD EPYC).", "r²SCAN+rVV10 relaxation, 3 runs (12 atoms): from 9 s (36 k-points, 4 steps) to 16 s (36 k-points, 9 steps) on 16 vCPUs (AMD EPYC), summing to 37 s.", "r²SCAN+rVV10 single point with band energies, 3 runs (12 atoms, 36 k-points): from 4 s (bands at 30 k-points) to 14 s (bands at 126 k-points) on 16 vCPUs (AMD EPYC), summing to 29 s.", "Together these used 21 vCPU-minutes."]}}